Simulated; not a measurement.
{"formula": "NH4Y(SO4)2·H2O", "space_group": "P2_1/c", "property": "relaxed structure and formation energy", "method": {"name": "r²SCAN", "program": "dft", "known_error": "On oxides and halides in our tests, it missed measured formation enthalpies by 0.07 eV per atom and volumes by 1% on average. Its competing phases and elements may have used any of our builds. Put on one zero, their energies agreed within 0.13 meV per atom in nine of ten, but about one magnetic run in fifty ended in another state."}, "notes": ["DFT took every step of the relaxation. No distortion of lower symmetry was looked for, except any that an order of spins or orbitals brings, so the crystal may be unstable against one.", "The hull is built from a list of measured and predicted phases of these elements, in the same method. Most of those were relaxed by a learned potential and then loosely by DFT, which in a few left the potential's cell as it was.", "In our tests the cohesive energies of 22 transition metals missed by 0.4 eV per atom on average, and a compound carries its elements' errors in proportion.", "The formation energy leaves out zero-point energy, which matters with so much hydrogen, and in our tests those of compounds rich in N–H bonds lay 0.06 to 0.19 eV per atom below their measured enthalpies.", "A label such as H1 counts that element's sites, in the structure's order.", "The gap in r²SCAN is typically 20 to 30% too narrow, by our tests."], "structure": {"cell": {"a": 10.199, "b": 8.357, "c": 10.286, "beta": 119.42}, "sites": [["N", "4e", 0.2076, 0.1684, 0.1769], ["H", "4e", 0.1002, 0.1723, 0.1606], ["H", "4e", 0.232, 0.0578, 0.1519], ["H", "4e", 0.2829, 0.1988, 0.2863], ["H", "4e", 0.2168, 0.2521, 0.1097], ["H", "4e", 0.3117, 0.5238, 0.4689], ["H", "4e", 0.4373, 0.5584, 0.6293], ["Y", "4e", 0.2551, 0.6386, 0.0379], ["S", "4e", 0.0584, 0.6362, 0.1838], ["S", "4e", 0.494, 0.2063, 0.5985], ["O", "4e", 0.074, 0.7423, 0.5863], ["O", "4e", 0.079, 0.7119, 0.3224], ["O", "4e", 0.0948, 0.066, 0.394], ["O", "4e", 0.1744, 0.514, 0.214], ["O", "4e", 0.3335, 0.5851, 0.5578], ["O", "4e", 0.3765, 0.6233, 0.9001], ["O", "4e", 0.4017, 0.0893, 0.6266], ["O", "4e", 0.4033, 0.2093, 0.9577], ["O", "4e", 0.4476, 0.678, 0.2763]], "relaxed_in": "r²SCAN", "before_relaxation": {"source": "a measured one from the Crystallography Open Database", "space_group": "P2_1/c", "cell": {"a": 10.219, "b": 8.338, "c": 10.352, "beta": 119.76}, "sites": [["N", "4e", 0.2106, 0.1608, 0.1806], ["H", "4e", 0.1196, 0.2151, 0.1335], ["H", "4e", 0.2115, 0.0863, 0.1149], ["H", "4e", 0.2265, 0.1175, 0.2683], ["H", "4e", 0.2875, 0.2357, 0.2021], ["H", "4e", 0.304, 0.5322, 0.4871], ["H", "4e", 0.4045, 0.5507, 0.6031], ["Y", "4e", 0.2556, 0.6395, 0.0359], ["S", "4e", 0.0578, 0.6364, 0.1822], ["S", "4e", 0.4959, 0.2045, 0.6009], ["O", "4e", 0.07, 0.747, 0.5784], ["O", "4e", 0.0809, 0.7152, 0.3179], ["O", "4e", 0.0939, 0.0651, 0.3908], ["O", "4e", 0.1752, 0.5157, 0.2135], ["O", "4e", 0.3317, 0.5851, 0.551], ["O", "4e", 0.3754, 0.6228, 0.8972], ["O", "4e", 0.4034, 0.0877, 0.6258], ["O", "4e", 0.4082, 0.2128, 0.9609], ["O", "4e", 0.4482, 0.6818, 0.2748]]}}, "values": {"formation_energy_eV_per_atom": -1.571, "energy_above_hull_meV_per_atom": 0, "cohesive_energy_eV_per_atom": 4.43, "band_gap_eV": 6.4, "gap_is_direct": true, "least_direct_gap_eV": 6.4, "density_g_per_cm3": 2.76, "volume_Å3_per_atom": 10.05, "magnetic_order": "none", "dimensions_of_bonding": 3, "is_polar": false, "nearest_neighbours_Å": {"H–O": 0.97, "N–H": 1.02, "S–O": 1.46, "Y–O": 2.29}, "neighbours": {"N": "4 H (3 at 1.02 and 1 at 1.04 Å)", "H1 and H3": "1 N at 1.02 to 1.04 Å, facing 1 O at 1.76 to 1.95 Å (N–H···O 165 to 168°)", "H2 and H4": "1 N at 1.02 Å, facing 1 O at 2.10 to 2.24 Å (N–H···O 135 to 150°)", "H5 and H6": "1 O at 0.97 Å, facing 1 O at 2.19 to 2.24 Å (O–H···O 128 to 138°)", "Y": "8 O at 2.29 to 2.55 Å", "S1 and S2": "4 O at 1.46 to 1.49 Å", "O1, O2, O3, O4, O6, O7 and O9": "1 S at 1.48 to 1.49 Å and 1 Y at 2.29 to 2.55 Å", "O5": "2 H at 0.97 Å (105° apart) and 1 Y at 2.42 Å", "O8": "1 S at 1.46 Å"}, "lowest_mixture_of_other_formulas": [{"formula": "(NH4)2SO4", "space_group": "Pna2_1", "share_of_atoms": 0.395, "formation_energy_eV_per_atom": -0.886, "structure_is_from": "the Materials Project"}, {"formula": "Y2(SO4)3", "space_group": "Pbcn", "share_of_atoms": 0.336, "formation_energy_eV_per_atom": -2.321, "structure_is_from": "the Materials Project"}, {"formula": "Y2(SO4)3·8H2O", "space_group": "C2/c", "share_of_atoms": 0.27, "formation_energy_eV_per_atom": -1.594, "structure_is_from": "the Materials Project"}], "energy_above_that_mixture_meV_per_atom": -12}, "measured": ["The calculation began from the structure of COD 4000465 (Chemistry of Materials, 2004).", "Measured: volume 10.08 Å³/atom (296 K, diffraction)."], "notes_on_the_results": {"notes": ["Through its 8 O, Y shares an edge with 1 S, and corners with 5 S. Through its 4 O, S1 shares an edge with 1 Y, and corners with 2 Y. Through its 4 O, S2 shares corners with 3 Y. That count leaves out N.", "Started from a learned potential's guess instead, DFT ends with 32 of the 76 atoms over 0.15 Å from the places that are given, by up to 1.41 Å for H. That is 55 meV higher for all 76 atoms together.", "The formation energy is relative to N₂ molecules, H₂ molecules, hcp Y (ferromagnetic in r²SCAN, unlike the real metal; the moments lower that metal by about 40 meV per Y atom), orthorhombic S₈ and O₂ molecules.", "No moments survive from a start with parallel spins.", "The band gap is direct, at Γ. The valence bands are as high at a point near k = (0.03, 0, 0.18), to within 0.01 eV. Here k is in the reciprocal axes of the conventional cell."]}, "run_times": {"relaxation_and_ground_state": ["The learned potential PET-MAD, first guess at the structure, which DFT may not use (76 atoms): 36 s on 4 vCPUs (AMD EPYC).", "r²SCAN single point, 2 runs (76 atoms, 16 k-points, spin-polarised): 19 to 22 s each on 16 vCPUs (AMD EPYC).", "r²SCAN relaxation, 6 runs (76 atoms): from 13 s (8 k-points, 3 steps) to 38 s (16 k-points, 12 steps) on 16 vCPUs (AMD EPYC), summing to 2.8 min.", "r²SCAN single point with band energies, 2 runs (76 atoms, 16 k-points): 19 s (bands at 21 k-points) and 36 s (bands at 50 k-points) on 16 vCPUs (AMD EPYC).", "Together these used 72 vCPU-minutes."]}}